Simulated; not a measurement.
{"formula": "Zr5Si3", "space_group": "P6_3/mcm", "property": "relaxed structure and ground state", "method": {"name": "HSEsol", "program": "dft", "in_general": "The crystal is relaxed with density functional theory in a plane-wave PAW code, using HSEsol, a hybrid of PBEsol with a quarter of exact exchange at short range, with spin. DFT starts from a learned potential's guess (PET-MAD or PET-OMat) where that lies near the starting structure, and from the starting structure too where the guess goes far. A few collinear magnetic orders are tried wherever a moment survives, and the relaxation keeps the starting symmetry unless such an order lowers it. All this is at 0 K, for perfectly ordered crystals, without zero-point energy, spin–orbit coupling, a Hubbard U or long-range dispersion forces. Here r²SCAN relaxes each crystal first and searches its magnetic orders. HSEsol then relaxes it again on a coarser k-mesh, and its energy is corrected to the usual mesh by the change that r²SCAN shows between the two. In HSE06, where we tested it, that leaves an error of about 2 meV per atom in an insulator, and up to 20 in a metal. Where both functionals give a crystal no moments and a gap of over 0.15 eV, and r²SCAN shows that the coarser mesh displaces its structure, that is corrected in the same way.", "caveats": ["HSEsol keeps HSE06's screening length, which HSE06's authors chose partly by its agreement with 13 solids' measured band gaps."]}, "notes": ["HSEsol began from r²SCAN's result, and ran on a coarser k-mesh. Its energy is corrected to the usual mesh by the change that r²SCAN shows between the two, which in a metal leaves it uncertain by 5 to 20 meV per atom."], "structure": {"cell": {"a": 7.925, "c": 5.507}, "sites": [["Zr", "4d", "1/3", "2/3", 0], ["Zr", "6g", 0.2539, 0, 0.25], ["Si", "6g", 0.6107, 0, 0.25]], "relaxed_in": "HSEsol", "starting_structure": "a measured one from the Crystallography Open Database", "before_relaxation": {"space_group": "P6_3/mcm", "cell": {"a": 7.886, "c": 5.558}, "sites": [["Zr", "4d", "1/3", "2/3", 0], ["Zr", "6g", 0.25, 0, 0.25], ["Si", "6g", 0.61, 0, 0.25]]}}, "values": {"volume_Å3_per_atom": 18.72, "density_g_per_cm3": 5.99, "formation_energy_eV_per_atom": -0.953, "band_gap_eV": 0.0, "magnetic_order": "none"}, "measured": ["Measured at an unlisted temperature: a = 7.886 Å and c = 5.558 Å (Monatshefte für Chemie 84, 677, 1953; COD 1540890). The relaxed volume is 0.1% larger. In the measured cell, the relaxed fractional coordinates put every atom within 0.04 Å of its measured place."], "notes_on_the_results": {"notes": ["Relaxed Zr₅Si₃: space group P6_3/mcm, 16 atoms in the primitive cell, 18.72 Å³ per atom, 5.99 g/cm³", "Neighbours: Zr1 has 8 Zr (2 at 2.75 and 6 at 3.31 Å) and 6 Si at 2.81 Å. Zr2 has 5 Si (2 at 2.71, 1 at 2.83 and 2 at 2.96 Å) and 10 Zr (4 at 3.31, 4 at 3.41 and 2 at 3.48 Å). Si has 9 Zr at 2.71 to 2.96 Å. The shortest Si–Si distance is 3.26 Å.", "Formation energy: −0.953 eV per atom, from ω-Zr (space group P6/mmm; HSEsol puts this form 12 meV per atom lower than hcp Zr) and Si (space group Fd-3m).", "Magnetism: no moments. No lower state with moments came from a search in r²SCAN.", "r²SCAN had relaxed the crystal to 19.29 Å³ per atom.", "Band gap (HSEsol): none, so it is a metal."]}, "run_times": {"this_calculation": ["r²SCAN single point, 11 runs (16 atoms): from 6 s (175 k-points, light settings) to 53 s (175 k-points, spin-polarised, light settings) on 4 vCPUs, summing to 4.7 min.", "r²SCAN single point, 4 runs: from 6 s (16 atoms, 441 k-points) to 2.6 min (32 atoms, 100 k-points, spin-polarised, light settings) on 16 vCPUs (AMD EPYC), summing to 3.6 min.", "r²SCAN relaxation (16 atoms, 175 k-points, 4 steps): 31 s on 16 vCPUs (AMD EPYC).", "HSEsol relaxation (16 atoms, 80 k-points, 5 steps): 3.6 min on 16 vCPUs (AMD EPYC).", "Together these used 2.4 vCPU-hours."]}}